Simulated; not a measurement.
{"formula": "Sr3In4Pb", "space_group": "Cmcm", "property": "Seebeck coefficient against doping and temperature", "of": {"carriers": "holes"}, "method": {"name": "Boltzmann equation at a constant relaxation time, on r²SCAN's bands with spin–orbit coupling", "program": "The DFT code and BoltzTraP2 26.3.1", "known_error": "In our tests on six undoped semimetals at 300 K, it had the wrong sign in four, and missed the measured coefficients by 9 to 177 μV/K. In later tests with the DFT code on ScAs and WSi₂, whose bands overlap by over 1 eV, it had the right signs, and missed their small coefficients by up to 7 μV/K. Our only test on a doped crystal whose bands overlap by over 0.1 eV in r²SCAN was Cu₃SbSe₄, which is really a semiconductor, and there it missed measured coefficients by up to 340 μV/K. Our checks add no k-points between the lines that a note describes, so a value can occasionally be off by several times what they show, above all where many bands cross near an edge, as in a supercell."}, "notes": ["Each mass is that of one parabolic band with as many holes and the same conductivity or Seebeck coefficient. Those are of the holes alone, and count the undoped crystal's own among them.", "The values without an axis are for grains of all orientations side by side.", "While one sign of carrier conducts, the coefficient depends on how the relaxation time changes with energy, and not on its length. The second set of values has scattering in proportion to the density of states, which in doped crystals missed measurements by more, nearly always falling short, and sometimes had the wrong sign. Among undoped semimetals it had the measured sign in CoSi, NbP, NbAs, TaAs and ScAs, but on r²SCAN's bands not in Fe₂VAl.", "Doping only moves the Fermi level in the static crystal's bands, which is crude at 10²¹ per cm³. Phonon drag and polarons are left out, and whether the crystal can be so doped or so heated isn't calculated."], "caution": "Some of these results are doubtful; see the notes after them.", "structure": {"cell": {"a": 5.126, "b": 11.876, "c": 16.624}, "sites": [["Sr", "4c", 0, 0.1365, 0.25], ["Sr", "8f", 0, 0.4071, 0.1079], ["In", "8f", 0, 0.115, 0.0347], ["In", "8f", 0, 0.2941, 0.5968], ["Pb", "4c", 0, 0.8438, 0.25]], "relaxed_in": "r²SCAN", "starting_structure": "a calculated one from the Materials Project"}, "values": {"net_doping_per_cm3": [1e+18, 1e+19, 1e+20, 1e+21], "seebeck_coefficient_microvolt_per_K": {"300 K": [1, 2, 3, 11], "600 K": [2, 2, 5, 19], "900 K": [3, 4, 6, 22]}, "seebeck_coefficient_with_scattering_by_density_of_states_microvolt_per_K": {"300 K": [30, 30, 27, -12], "600 K": [38, 37, 33, -5], "900 K": [37, 37, 34, 7]}, "seebeck_coefficient_by_axis_microvolt_per_K": {"a": {"300 K": [10, 10, 10, 4], "600 K": [14, 14, 15, 11], "900 K": [14, 14, 15, 17]}, "b": {"300 K": [1, 1, 2, 6], "600 K": [0, 0, 3, 10], "900 K": [-1, -1, 1, 11]}, "c": {"300 K": [-25, -25, -22, 42], "600 K": [-31, -30, -23, 55], "900 K": [-20, -19, -12, 52]}}, "conductivity_over_relaxation_time_1e18_per_ohm_m_s": {"300 K": [59, 59, 60, 75], "600 K": [62, 62, 62, 74], "900 K": [66, 66, 66, 75]}, "conductivity_over_relaxation_time_by_axis_1e18_per_ohm_m_s": {"a": {"300 K": [98, 98, 100, 130], "600 K": [100, 100, 100, 120], "900 K": [110, 110, 110, 120]}, "b": {"300 K": [50, 50, 50, 59], "600 K": [52, 52, 52, 58], "900 K": [54, 54, 54, 58]}, "c": {"300 K": [30, 30, 28, 40], "600 K": [33, 33, 32, 41], "900 K": [38, 38, 37, 45]}}, "undoped_seebeck_coefficient_microvolt_per_K": {"300 K": 1, "600 K": 2, "900 K": 3}, "undoped_seebeck_coefficient_with_scattering_by_density_of_states_microvolt_per_K": {"300 K": 30, "600 K": 38, "900 K": 37}, "undoped_seebeck_coefficient_by_axis_microvolt_per_K": {"a": {"300 K": 10, "600 K": 14, "900 K": 14}, "b": {"300 K": 1, "600 K": 0, "900 K": -1}, "c": {"300 K": -25, "600 K": -31, "900 K": -20}}, "undoped_conductivity_over_relaxation_time_1e18_per_ohm_m_s": {"300 K": 59, "600 K": 62, "900 K": 66}, "undoped_conductivity_over_relaxation_time_by_axis_1e18_per_ohm_m_s": {"a": {"300 K": 98, "600 K": 100, "900 K": 110}, "b": {"300 K": 50, "600 K": 52, "900 K": 54}, "c": {"300 K": 30, "600 K": 33, "900 K": 38}}, "undoped_carriers_of_each_sign_per_cm3": {"300 K": 3.2e+20, "600 K": 3.9e+20, "900 K": 5e+20}, "fermi_level_below_the_valence_band_top_eV": {"300 K": [0.33, 0.33, 0.35, 0.53], "600 K": [0.35, 0.35, 0.36, 0.52], "900 K": [0.36, 0.36, 0.38, 0.52]}, "conductivity_mass_in_electron_masses": {"300 K": [0.23, 0.23, 0.25, 0.4], "600 K": [0.27, 0.27, 0.28, 0.43], "900 K": [0.32, 0.32, 0.33, 0.47]}, "seebeck_mass_in_electron_masses": {"300 K": [0.57, 0.57, 0.56, 0.51], "600 K": [0.57, 0.57, 0.57, 0.53], "900 K": [0.58, 0.58, 0.58, 0.56]}, "highest_power_factor_over_relaxation_time_1e10_W_per_m_K2_s": {"300 K": 1.1, "600 K": 2.6, "900 K": 3.7}, "doping_at_that_power_factor_per_cm3": {"300 K": 8e+20, "600 K": 1e+21, "900 K": 1e+21}, "seebeck_coefficient_at_that_power_factor_microvolt_per_K": {"300 K": 13, "600 K": 19, "900 K": 22}, "overlap_of_these_bands_eV": 0.67}, "ground_state": {"method": "r²SCAN", "program": "dft", "energy_above_hull_meV_per_atom": 14, "magnetic_order": "none"}, "notes_on_the_results": {"notes": ["The undoped crystal's own electrons and holes change the coefficient by 10 μV/K or more up to 10²⁰ per cm³ at 300 K, up to 10²¹ at 600 K and up to 10²¹ at 900 K, and the second set's often at heavier doping and lower temperature too. Those values hang on the overlap, and on giving electrons and holes the same relaxation time. r²SCAN can close a real gap. HSE06 gives these bands no gap.", "The bands have an overlap of 0.67 eV, against an overlap of 0.68 eV without spin–orbit coupling. A narrow gap or an overlap can change much with the method, and these results with it.", "The sums count the calculated bands' states within 1.2 eV of the band edges, with BoltzTraP2's limit on the Fermi function's argument (fd._FD_XMAX) set to 60. For the second set, our script finds the mean squared velocity at each energy in bins of 0.005 meV, on up to eight randomly shifted k-meshes.", "BoltzTraP2 interpolated the bands from 1,965 k-points that symmetry leaves distinct, and misses further points near the edges by about 3 meV. The crystal's lattice planes lie up to 16.6 Å apart, so each k-point near a band edge was put on a line of 16 across the zone, at right angles to those planes. As a check, the sums were repeated with lines of half as many, and with a Fourier series that is smoother from one line to the next, and on a coarser mesh of the interpolated bands, each time with other random shifts. That changes the given tables of Seebeck coefficients and conductivities by 3% or less, with a coefficient's size taken as at least 86 μV/K and at most 500.", "If the real crystal has a gap, even HSE06 may leave it too narrow or closed, since the structure was relaxed without one, which can move the bonds that set it.", "The undoped values hang on the overlap, and the coefficient above all on the assumption that electrons and holes have the same relaxation time.", "The highest power factor is sought among the dopings of 10¹⁷ to 10²¹ per cm³ that give the coefficient the carriers' own sign, and leave the Fermi level within 0.5 eV of the overlap. At 600 and 900 K it is still rising at one of those limits. At 300, 600 and 900 K its coefficient is under 100 μV/K in size, so the carriers' own conduction of heat would leave a poor thermoelectric."]}, "run_times": {"this_property": ["r²SCAN+SOC single point with band energies, 6 runs (16 atoms, 120 k-points): from 92 s (bands at 28 k-points) to 4.7 min (bands at 125 k-points) on 16 vCPUs (Intel Xeon), summing to 21 min.", "r²SCAN+SOC single point with band energies, 7 runs (16 atoms, 120 k-points): from 2.9 min to 6.5 min (both of those: bands at 188 k-points) on 16 vCPUs (Intel Xeon), summing to 32 min.", "BoltzTraP2, band interpolation and Boltzmann transport, 4 runs (16 atoms, 18 bands): from 38 s to 86 s (both of those: 1,965 irreducible k-points) on 4 vCPUs, summing to 3.7 min.", "Together these used 14 vCPU-hours."]}}